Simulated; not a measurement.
{"formula": "Ag2CdSiSe2S2", "space_group": "C2", "property": "Seebeck coefficient against doping and temperature", "of": {"carriers": "electrons"}, "method": {"name": "Boltzmann equation at a constant relaxation time, on r²SCAN's bands with spin–orbit coupling", "program": "The DFT code and BoltzTraP2 26.3.1", "known_error": "In our only tests with gaps over 1 eV in r²SCAN, on three oxides and TiCoSb, whose gaps reach 2.2 eV, it fell short of all 14 measured coefficients, typically by a third."}, "notes": ["BoltzTraP2 interpolated the bands from 326 k-points that symmetry leaves distinct, and misses further points near the edges by about 2 meV.", "Each mass is that of one parabolic band with as many electrons and the same conductivity or Seebeck coefficient.", "The values without an axis are for grains of all orientations side by side. In so low a symmetry the axes are the conductivity's principal ones, which are found anew at each doping and temperature.", "While one sign of carrier conducts, the coefficient depends on how the relaxation time changes with energy, and not on its length. The second set of values has scattering in proportion to the density of states, which in doped crystals missed measurements by more, nearly always falling short, and sometimes had the wrong sign.", "The highest power factor is sought among the dopings of 10¹⁷ to 10²¹ per cm³ that give the coefficient the carriers' own sign, and leave the Fermi level within 0.5 eV of the gap.", "Doping only moves the Fermi level in the static crystal's bands, which is crude at 10²¹ per cm³. Phonon drag and polarons are left out, and whether the crystal can be so doped or so heated isn't calculated.", "The remaining notes are on the crystal's structure and ground state.", "r²SCAN puts Cu's and Ag's filled d levels too high, so such a compound's gap is typically 0.6 to 1.1 eV too narrow, and can close."], "caution": "Some of these results are doubtful; see the notes after them.", "structure": {"cell": {"a": 13.061, "b": 5.675, "c": 5.685, "beta": 115.06}, "sites": [["Ag", "4c", 0.2498, 0, 0.2875], ["Cd", "2a", 0, 0.5184, 0], ["Si", "2b", 0, 0.0255, 0.5], ["Se", "4c", 0.1207, 0.7959, 0.8344], ["S", "4c", 0.1065, 0.2337, 0.3819]], "relaxed_in": "r²SCAN", "starting_structure": "a calculated one from the Open Quantum Materials Database"}, "values": {"net_doping_per_cm3": [1e+18, 1e+19, 1e+20, 1e+21], "seebeck_coefficient_microvolt_per_K": {"300 K": [-273, -107, -29, null], "600 K": [-364, -180, -58, null], "900 K": [-420, -231, -86, null]}, "seebeck_coefficient_with_scattering_by_density_of_states_microvolt_per_K": {"300 K": [-222, -69, -9, null], "600 K": [-308, -128, -21, null], "900 K": [-360, -172, -35, null]}, "seebeck_coefficient_by_axis_microvolt_per_K": {"best conducting": {"300 K": [-273, -107, -29, null], "600 K": [-364, -179, -58, null], "900 K": [-419, -230, -86, null]}, "second": {"300 K": [-273, -107, -29, null], "600 K": [-364, -180, -58, null], "900 K": [-420, -231, -86, null]}, "third": {"300 K": [-273, -107, -29, null], "600 K": [-365, -180, -58, null], "900 K": [-421, -231, -85, null]}}, "conductivity_over_relaxation_time_1e18_per_ohm_m_s": {"300 K": [0.15, 1.4, 11, null], "600 K": [0.14, 1.3, 10, null], "900 K": [0.13, 1.3, 10, null]}, "conductivity_over_relaxation_time_by_axis_1e18_per_ohm_m_s": {"best conducting": {"300 K": [0.16, 1.5, 11, null], "600 K": [0.15, 1.4, 11, null], "900 K": [0.14, 1.3, 11, null]}, "second": {"300 K": [0.16, 1.5, 11, null], "600 K": [0.15, 1.4, 11, null], "900 K": [0.14, 1.3, 11, null]}, "third": {"300 K": [0.13, 1.3, 9.4, null], "600 K": [0.12, 1.2, 9.2, null], "900 K": [0.11, 1.1, 8.9, null]}}, "undoped_seebeck_coefficient_microvolt_per_K": {"600 K": -654, "900 K": -454}, "undoped_seebeck_coefficient_with_scattering_by_density_of_states_microvolt_per_K": {"600 K": -894, "900 K": -588}, "undoped_seebeck_coefficient_by_axis_microvolt_per_K": {"best conducting": {"600 K": -563, "900 K": -406}, "second": {"600 K": -579, "900 K": -414}, "third": {"600 K": -887, "900 K": -574}}, "undoped_conductivity_over_relaxation_time_1e18_per_ohm_m_s": {"600 K": 0.00016, "900 K": 0.0097}, "undoped_conductivity_over_relaxation_time_by_axis_1e18_per_ohm_m_s": {"best conducting": {"600 K": 0.00018, "900 K": 0.011}, "second": {"600 K": 0.00017, "900 K": 0.011}, "third": {"600 K": 0.00012, "900 K": 0.0079}}, "undoped_carriers_of_each_sign_per_cm3": {"600 K": 970000000000000.0, "900 K": 6.6e+16}, "fermi_level_above_the_conduction_band_bottom_eV": {"300 K": [-0.01, 0.08, 0.36, null], "600 K": [-0.09, 0.06, 0.35, null], "900 K": [-0.18, 0.01, 0.34, null]}, "conductivity_mass_in_electron_masses": {"300 K": [0.19, 0.2, 0.26, null], "600 K": [0.2, 0.21, 0.27, null], "900 K": [0.22, 0.22, 0.28, null]}, "seebeck_mass_in_electron_masses": {"300 K": [0.18, 0.18, 0.21, null], "600 K": [0.18, 0.19, 0.21, null], "900 K": [0.19, 0.19, 0.22, null]}, "highest_power_factor_over_relaxation_time_1e10_W_per_m_K2_s": {"300 K": 1.7, "600 K": 4.6, "900 K": 8.2}, "doping_at_that_power_factor_per_cm3": {"300 K": 6e+18, "600 K": 2e+19, "900 K": 4e+19}, "seebeck_coefficient_at_that_power_factor_microvolt_per_K": {"300 K": -137, "600 K": -135, "900 K": -136}, "gap_of_these_bands_eV": 1.08}, "ground_state": {"method": "r²SCAN", "program": "dft", "energy_above_hull_meV_per_atom": 33, "magnetic_order": "none"}, "notes_on_the_results": {"notes": ["The bands have a gap of 1.08 eV, against a gap of 1.10 eV without spin–orbit coupling.", "Within 0.3 eV of their bottom, the conduction bands have minima at Γ (one valley).", "The undoped values hang on the gap, and the coefficient above all on the assumption that electrons and holes have the same relaxation time. At 600 and 900 K they hold only for a perfect crystal, since a real one's defects can outnumber so few carriers. At 600 K the coefficient can be tens of μV/K off, since the sums count no state over 18 kT from the Fermi level. At 300 K the gap is too wide for the sums to give them.", "A null Seebeck coefficient at one doping is where the Fermi level would lie over 0.5 eV beyond the gap, which wasn't calculated."]}, "run_times": {"this_property": ["r²SCAN+SOC single point with band energies, 4 runs (8 atoms, 48 k-points): from 12 s (bands at 5 k-points) to 38 s (bands at 127 k-points) on 16 vCPUs (AMD EPYC), summing to 1.8 min.", "BoltzTraP2, band interpolation and Boltzmann transport (8 atoms, 10 bands, 326 irreducible k-points): 23 s on 4 vCPUs (AMD EPYC).", "BoltzTraP2, band interpolation and search for valleys (8 atoms, 10 bands, 326 irreducible k-points): 18 s on 4 vCPUs (AMD EPYC).", "Together these used 31 vCPU-minutes."]}}